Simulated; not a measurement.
{"formula": "Rb2Zn2AsP", "space_group": "P-6m2", "property": "spin–orbit splittings at the band edges", "method": {"name": "r²SCAN with spin–orbit coupling", "program": "dft", "known_error": "In our tests on 11 semiconductors with no atom heavier than tellurium, r²SCAN's split-off energies were typically 5% under the measured ones (in Carrier and Wei, arXiv:cond-mat/0403409), while its gaps are usually too narrow, and its spin splittings have had only one test against measurement (Sakano et al., arXiv:1205.3005)."}, "notes": ["The bands, and so the gap, were made self-consistent with spin–orbit coupling, with no atom moved."], "caution": "The crystal's structure or ground state is in some doubt; see the notes after the results.", "values": {"r²SCAN_gap_without_the_coupling_eV": 0.87, "r²SCAN_gap_with_the_coupling_eV": 0.79, "valence_top_at": "Γ", "conduction_bottom_at": "Γ", "valence_spin_splitting_meV": 0, "valence_spin_splitting_coefficient_α_eV_Å": "under 0.05", "conduction_spin_splitting_meV": 0, "conduction_spin_splitting_coefficient_α_eV_Å": "under 0.05"}, "structure": {"cell": {"a": 4.144, "c": 10.777}, "sites": [["Rb", "2g", 0, 0, 0.2472], ["Zn", "1c", "1/3", "2/3", 0], ["Zn", "1f", "2/3", "1/3", 0.5], ["As", "1d", "1/3", "2/3", 0.5], ["P", "1e", "2/3", "1/3", 0]], "relaxed_in": "r²SCAN+rVV10", "starting_structure": "a calculated one from the Open Quantum Materials Database"}, "ground_state": {"method": "r²SCAN+rVV10", "program": "dft", "energy_above_hull_meV_per_atom": 7, "magnetic_order": "none"}, "notes_on_the_results": {"notes": ["Without the coupling, neither edge is a threefold level that lies clear of the other bands, so no split-off energy is given.", "Spins at the valence edge: the band's two branches lie within 1 meV of each other. Near Γ they have no splitting that is linear in k, or one with a coefficient under 0.05 eV Å.", "Spins at the conduction edge: the band's two branches lie within 1 meV of each other. Near Γ they have no splitting that is linear in k, or one with a coefficient under 0.05 eV Å.", "The remaining notes are on the crystal's structure and ground state.", "At its size, the gap in r²SCAN+rVV10 is typically 20 to 40% too narrow, by our tests, and can be under half the real one."]}, "run_times": {"this_property": ["r²SCAN single point, 2 runs (6 atoms): 12 s (324 k-points) and 13 s (108 k-points) on 4 vCPUs (Intel Xeon).", "r²SCAN single point with band energies, 2 runs (6 atoms, 192 k-points): 11 s (bands at 3 k-points) and 33 s (bands at 87 k-points) on 4 vCPUs (Intel Xeon).", "r²SCAN+SOC single point with band energies (6 atoms, 147 k-points, with a search for the band edges over many further k-points): 14 s on 16 vCPUs (Intel Xeon).", "Together these used 8.3 vCPU-minutes."]}}